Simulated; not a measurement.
{"formula": "Mg7Sn5", "space_group": "C2/m", "property": "orbital make-up of the electronic states", "method": {"name": "r²SCAN, with Löwdin's projections of the states", "program": "our DFT code", "known_error": "In our tests on 61 crystals, our DFT code and VASP agreed within 0.05 eV on a centre and 1 point on a share nine times in ten, but another choice of orbitals often changes a share by 10 to 60% of itself, and typically moves a centre by 0.1 eV, or by 0.3 for an early metal's d and 0.7 for a metal's p."}, "notes": ["Our DFT code projects the states on free atoms' orbitals, made orthogonal by Löwdin's method, and our own script averages over energy, so counts and shares are approximate.", "A shell's centre is the mean energy of the middle 80% of its filled states, over all its element's atoms, and its marks are the means around their 10% and 90% points. Its count includes its share of the bonds, so a formally empty shell has one too.", "Energies are from the Fermi level, and states are counted down to −17 eV. A shell may have gaps between its marks, so its centre is a mean and needn't be a level. Weight in a distant band can pull a mark far out, and the centre too.", "Densities of states are of both spins, and are converged to about 5%, except beside narrow peaks and in dips. Those at the Fermi level are averaged over about 0.1 eV, so beside a steep edge they take in its tail.", "The rest of the states lies in shells that aren't named, such as most elements' outer s, or in no orbital, as between the atoms. Most metals' empty p shells aren't projected on, so their neighbours' counts and shares take in part of that weight.", "These states are calculated without spin–orbit coupling, which would split Sn 5p.", "The remaining notes are on the crystal's structure and ground state.", "r²SCAN puts grey tin, the reference for Sn, about 0.1 eV per atom too far below white tin, the metal (against the real difference in Mehl et al., arXiv:2010.07168). So a metal's formation energy can be about 0.1 eV too high for each Sn atom, as our fit to measured intermetallics also finds, with a wide scatter. That changes its energy above the hull only where elemental Sn is a competing phase."], "values": {"filled_shells": {"Sn 5s": {"electrons_per_atom": 1.7, "centre_eV": -7.42, "lower_mark_eV": -9.0, "upper_mark_eV": -3.3}, "Sn 5p": {"electrons_per_atom": 3.9, "centre_eV": -2.38, "lower_mark_eV": -5.0, "upper_mark_eV": -0.7}}, "states_at_the_fermi_level_per_eV_per_atom": 0.28, "mean_states_per_eV_per_atom_in_ranges_from_the_fermi_level": {"−1.5 to 0 eV": 0.4, "−0.3 to 0 eV": 0.22, "0 to 0.3 eV": 0.34, "0 to 1.5 eV": 0.29}, "shares_at_the_fermi_level_percent": {"Sn 5p": 80, "Sn 5s": 5, "the rest": 15}, "states_at_the_fermi_level_per_eV_per_atom_of_its_element": {"Sn 5s": 0.035, "Sn 5p": 0.53}}, "structure": {"cell": {"a": 15.778, "b": 3.35, "c": 12.36, "beta": 107.97}, "sites": [["Mg", "2a", 0, 0, 0], ["Mg", "4i", 0.1642, 0, 0.5301], ["Mg", "4i", 0.2608, 0, 0.8722], ["Mg", "4i", 0.4589, 0, 0.7104], ["Sn", "2d", 0, 0.5, 0.5], ["Sn", "4i", 0.1981, 0, 0.3036], ["Sn", "4i", 0.3887, 0, 0.0977]], "relaxed_in": "r²SCAN", "starting_structure": "a calculated one from the Alexandria database"}, "ground_state": {"method": "r²SCAN", "program": "our DFT code", "energy_above_hull_meV_per_atom": 134, "magnetic_order": "none"}, "notes_on_the_results": {"notes": ["Within 1.5 eV of the Fermi level the density of states, per eV and atom and averaged over about 0.1 eV, is highest (0.54) at −1.00 eV. Within 1.5 eV of the Fermi level it is lowest (0.19) at +0.70 eV."]}, "run_times": {"this_property": ["Our DFT code, r²SCAN single point with density of states (12 atoms, 363 k-points, 2,400-point k-mesh for the density of states): 65 s on 16 vCPUs (AMD EPYC)."]}}